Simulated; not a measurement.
{"formula": "Sr3Cu2RuO9", "space_group": "P-3m1", "property": "orbital make-up of the electronic states", "method": {"name": "r²SCAN+U (U = 3 eV on Cu), with Löwdin's projections of the states", "program": "our DFT code", "known_error": "In our tests on eleven compounds of Cr to Ni, VASP's U, which acts on other orbitals than our DFT code's, gave the d states 1 to 9 points more of the valence edge, in one made the lowest empty state another band's, and moved the d states' centre up by up to 0.4 eV and the anion's p down by up to 0.6 in the five where those were compared, while another choice of orbitals often changes a share by 10 to 60% of itself."}, "notes": ["Our DFT code projects the states on free atoms' orbitals, made orthogonal by Löwdin's method, and our own script averages over energy, so counts and shares are approximate.", "A shell's centre is the mean energy of the middle 80% of its filled states, over all its element's atoms, and its marks are the means around their 10% and 90% points. Its count includes its share of the bonds, so a formally empty shell has one too.", "What a shell has below the lowest energy that is counted, as in the 2s bands of N, O and F, is left out, so its count can be short.", "Energies are from the Fermi level, and states are counted down to −12 eV. A shell may have gaps between its marks, so its centre is a mean and needn't be a level. Weight in a distant band can pull a mark far out, and the centre too.", "The U lowers the filled states of the shell that it acts on and raises the empty ones, so these figures depend on its size.", "Densities of states are of both spins, and are converged to about 5%, except beside narrow peaks and in dips. Those at the Fermi level are averaged over about 0.1 eV, so beside a steep edge they take in its tail.", "The rest of the states lies in shells that aren't named, such as most elements' outer s, or in no orbital, as between the atoms. Most metals' empty p shells aren't projected on, so their neighbours' counts and shares take in part of that weight.", "The empty d shell of Sr is projected on for the shares, and not for the counts.", "The d shell of Sr is wide enough to take in part of the neighbours' states, so its weight at the Fermi level can be too high.", "The remaining notes are on the crystal's structure and ground state.", "r²SCAN+U can choose the wrong magnetic order, or give one to a crystal that really has none."], "caution": "The crystal's structure or ground state is in some doubt; see the notes after the results.", "values": {"filled_shells": {"Cu 3d": {"electrons_per_atom": 8.9, "centre_eV": -5.01, "lower_mark_eV": -6.6, "upper_mark_eV": -2.0}, "Ru 4d": {"electrons_per_atom": 5.4, "centre_eV": -5.02, "lower_mark_eV": -6.9, "upper_mark_eV": -0.6}, "O 2p": {"electrons_per_atom": 5.0, "centre_eV": -2.72, "lower_mark_eV": -6.0, "upper_mark_eV": -0.9}}, "states_at_the_fermi_level_per_eV_per_atom": 0.41, "mean_states_per_eV_per_atom_in_ranges_from_the_fermi_level": {"−1.5 to 0 eV": 0.7, "−0.3 to 0 eV": 0.29, "0 to 0.3 eV": 0.3, "0 to 1.5 eV": 0.36}, "shares_at_the_fermi_level_percent": {"O 2p": 56, "Ru 4d": 35, "Cu 3d": 4, "Sr 4d": 3, "the rest": 3}, "states_at_the_fermi_level_per_eV_per_atom_of_its_element": {"Sr 4d": 0.057, "Cu 3d": 0.11, "Ru 4d": 2.11, "O 2p": 0.38}}, "structure": {"cell": {"a": 5.475, "c": 6.767}, "sites": [["Sr", "1a", 0, 0, 0], ["Sr", "2d", "1/3", "2/3", 0.3201], ["Cu", "2d", "1/3", "2/3", 0.8413], ["Ru", "1b", 0, 0, 0.5], ["O", "3e", 0.5, 0, 0], ["O", "6i", 0.1644, 0.8356, 0.6617]], "relaxed_in": "r²SCAN+U (U = 3 eV on Cu)", "starting_structure": "a calculated one from the Alexandria database"}, "ground_state": {"method": "r²SCAN+U", "program": "our DFT code", "energy_above_hull_meV_per_atom": 63, "magnetic_order": "antiferromagnetic", "kind_of_order_is_decided_in_this_method": false}, "notes_on_the_results": {"notes": ["Within 1.5 eV of the Fermi level the density of states, per eV and atom and averaged over about 0.1 eV, is highest (1.49) at the lower end of that range. Within 1.5 eV of the Fermi level it is lowest (0.10) at the upper end of that range.", "The remaining notes are on the crystal's structure and ground state.", "The magnetic order is undecided, since the lowest states are too close to rank with confidence.", "The electrons with a U may settle in several states, and this is the lowest that a search found in this cell.", "The crystal comes out as a metal with its U, which suits insulators: a U favours moments, and an order of charges or orbitals that would open a gap can be missed.", "The ground state leaves out spin–orbit coupling, which is strong on Ru, and can change or remove the moments, and with them the order and any gap."]}, "run_times": {"this_property": ["Our DFT code, r²SCAN+U single point with density of states, 2 runs (30 atoms, 192 k-points, 980-point k-mesh for the density of states, spin-polarised): 59 to 61 s each on 16 vCPUs (AMD EPYC).", "Of these, the runs added for the analysis of the shells (methods run: r²SCAN+U) used 16 vCPU-minutes.", "Of these, the runs added for the analysis of the Fermi level (methods run: r²SCAN+U) used 16 vCPU-minutes.", "A calculation may also rest on runs that weren't added for it."]}}